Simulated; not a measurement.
{"formula": "LiMoSiO4", "space_group": "Cmcm", "property": "orbital make-up of the electronic states", "method": {"name": "r²SCAN+U (U = 2.7 eV on Mo), with Löwdin's projections of the states", "program": "our DFT code", "known_error": "In our tests on eleven compounds of Cr to Ni, VASP's U, which acts on other orbitals than our DFT code's, gave the d states 1 to 9 points more of the valence edge, in one made the lowest empty state another band's, and moved the d states' centre up by up to 0.4 eV and the anion's p down by up to 0.6 in the five where those were compared, while another choice of orbitals often changes a share by 10 to 60% of itself."}, "notes": ["Our DFT code projects the states on free atoms' orbitals, made orthogonal by Löwdin's method, and our own script averages over energy, so counts and shares are approximate.", "A shell's centre is the mean energy of the middle 80% of its filled states, over all its element's atoms, and its marks are the means around their 10% and 90% points. Its count includes its share of the bonds, so a formally empty shell has one too.", "What a shell has below the lowest energy that is counted, as in the 2s bands of N, O and F, is left out, so its count can be short.", "Energies are from the valence-band top, and states are counted down to −12 eV. A shell may have gaps between its marks, so its centre is a mean and needn't be a level. Weight in a distant band can pull a mark far out, and the centre too.", "The U lowers the filled states of the shell that it acts on and raises the empty ones, so these figures depend on its size.", "The shares of the highest filled and the lowest empty state are means over any states that are degenerate with them. Those within 0.3 eV can differ, since a flatter band nearby can outweigh that state.", "The rest of the states lies in shells that aren't named, such as most elements' outer s, or in no orbital, as between the atoms. Most metals' empty p shells aren't projected on, so their neighbours' counts and shares take in part of that weight.", "The remaining notes are on the crystal's structure and ground state.", "The gap in r²SCAN+U may be too narrow, but a U on Mo or W can also open a gap in a crystal that is really a metal.", "r²SCAN+U can choose the wrong magnetic order, or give one to a crystal that really has none."], "caution": "The crystal's structure or ground state is in some doubt; see the notes after the results.", "structure": {"cell": {"a": 5.612, "b": 8.491, "c": 6.161}, "sites": [["Li", "4c", 0, 0.3372, 0.25], ["Mo", "4a", 0, 0, 0], ["Si", "4c", 0, 0.6502, 0.25], ["O", "8f", 0, 0.2464, 0.5326], ["O", "8g", 0.2309, 0.5258, 0.25]], "relaxed_in": "r²SCAN+U (U = 2.7 eV on Mo)", "starting_structure": "a calculated one from the Alexandria database"}, "values": {"filled_shells": {"Mo 4d": {"electrons_per_atom": 4.1, "centre_eV": -2.96, "lower_mark_eV": -6.5, "upper_mark_eV": -0.4}, "Si 3p": {"electrons_per_atom": 0.9, "centre_eV": -5.64, "lower_mark_eV": -6.9, "upper_mark_eV": -2.9}, "O 2p": {"electrons_per_atom": 5.1, "centre_eV": -4.19, "lower_mark_eV": -6.9, "upper_mark_eV": -1.9}}, "shares_within_0.3_eV_of_the_valence_band_top_percent": {"Mo 4d": 49, "O 2p": 47, "Si 3p": 1, "the rest": 2}, "shares_within_0.3_eV_of_the_conduction_band_bottom_percent": {"Mo 4d": 81, "O 2p": 7, "Si 3p": 3, "the rest": 9}, "shares_of_the_highest_filled_state_percent": {"O 2p": 50, "Mo 4d": 48, "the rest": 2}, "shares_of_the_lowest_empty_state_percent": {"Mo 4d": 61, "Si 3p": 9, "O 2p": 3, "the rest": 27}}, "ground_state": {"method": "r²SCAN+U", "program": "our DFT code", "energy_above_hull_meV_per_atom": 0, "magnetic_order": "antiferromagnetic"}, "notes_on_the_results": {"notes": ["The remaining notes are on the crystal's structure and ground state.", "A U works against bonds between atoms of Mo or W, and favours moments in their place. In this crystal, atoms of Mo or W have moments, and their polyhedra share edges or faces. Not all such neighbours really bond. But if these do, their moments, their couplings and the gap may be false, and a form with shorter bonds may be more stable. An oxide may also seem much more stable than it is: of 36 with such moments, the U lowered the energy above the hull in 28, and by over 100 meV per atom in 11."]}, "run_times": {"this_property": ["Our DFT code, r²SCAN+U single point with density of states (28 atoms, 60 k-points, 594-point k-mesh for the density of states, spin-polarised): 68 s on 16 vCPUs (Intel Xeon)."]}}